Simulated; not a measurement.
{"film": "amorphous In–Ga–Zn oxide (In:Ga:Zn = 1:3:6)", "defect": "none", "method": "Plane-wave PAW DFT in VASP 6.6.1, with the potentials In_d, Ga_d_GW, Zn, O and H, at 450 eV, in a periodic amorphous cell of about 72 metal atoms, made self-consistent at the one k-point (¼, ¼, ¼). Each run begins with a rough one in PBEsol, which in a charged cell gives a BRMIX warning, as it starts from neutral atoms. Every run is a single point at a structure that r²SCAN relaxed in our DFT code, in a cell that a learned potential had quenched. r²SCAN and LAK are meta-GGAs, and HSE06 is a screened hybrid. A quadrupole coupling, as NMR sees it, is C_Q = eQV_zz/h, where V_zz is the largest principal value in size of the electric field gradient at the nucleus, with the atoms at rest and no spin. η is that tensor's asymmetry, from 0 to 1, and near 1 the sign of C_Q means little. Q is 2.85783 for ²H, −25.58 for ¹⁷O, 772 for ¹¹⁵In, 107 for ⁷¹Ga and 122 for ⁶⁷Zn, in mb (Pyykkö, Mol. Phys. 116, 1328, 2018), the last good to 8%. The cores are frozen, so their polarisation is left out. Semicore r²SCAN frees the s and p shells under the metals' d shells, with their _sv_GW potentials at 520 eV. In, Ga and Zn count as bonded to O within 2.65, 2.35 and 2.5 Å, and to H within 2.45, 2.2 and 2.25, and H to O within 1.3.", "film's_making": "The film is modelled by 8 cubic, periodic and stoichiometric cells of 154 atoms, with no surface and no hydrogen of their own. A learned potential cooled each from a melt, at 10 K/ps from 1,900 to 700 K, at no pressure. r²SCAN relaxed the cells to zero pressure, though a cube keeps a shear stress of about 1 GPa, and aged them: it put a vacancy (neutral, and +2) or a proton at each O, or a hydride beside each metal atom, relaxed, undid that and relaxed again, and kept any form that was over 0.04 eV lower with no O–O or metal–metal bond. A wider search can still find lower ones. A sputtered or ALD film isn't made so, and its structure may differ.", "known_errors": "Against PySCF's r²SCAN with all electrons in 11 small molecules, the gradients at In, Ga and Zn were on average 10 to 12% too small with the usual potentials, and 2 to 4% with semicore ones, which free the next s and p shells. With either they were about 4% too small at O, and 3% too large at H. In four cells of amorphous InGaZnO₄, semicore potentials raised In's by 10%, Ga's by 9% and Zn's by 4%. No value here is corrected for that. In five defects' cells with the usual potentials, a cutoff of 600 eV or four k-points moved an element's in r²SCAN by under 1% on average. No larger cell was tried, and no second code has repeated a film.", "lab_check": "Against seven measured couplings of Zn, Ga and O in crystalline oxides and hydroxides, r²SCAN's median miss was 20%, which misses our bar of 15%, LAK's 20% and HSE06's 18%. r²SCAN's were 20 to 26% too small at three Ga, 43% at the one Zn, and up to 17% too large at three O. With semicore potentials, which we tried afterwards, its median miss was 18%. We found none at In or H, or in a film.", "series": "Quadrupole couplings: perfect cells of amorphous In–Ga–Zn oxide (In:Ga:Zn = 1:3:6)", "cell": {"name": "cell 5", "atoms": "In7 Ga21 Zn42 O84", "side_Å": 12.36, "film's_density_g/cm³": 5.44}, "¹¹⁵In": {"columns": "the atom (and its neighbours), its shortest and longest bonds in Å, C_Q in MHz in r²SCAN, LAK, HSE06 and semicore r²SCAN, and η in r²SCAN", "rows": ["0 (5 O) 2.04 2.35 -138 -138 -146 -147 0.77", "1 (6 O) 2.05 2.60 -333 -331 -353 -361 0.27", "2 (6 O) 2.12 2.24 -97 -96 -102 -92 0.06", "3 (5 O) 2.06 2.23 -150 -150 -159 -166 0.83", "4 (6 O) 2.15 2.28 115 112 122 128 0.52", "5 (5 O) 2.10 2.18 330 327 348 371 0.47", "6 (6 O) 2.09 2.53 273 271 288 297 0.77"], "mean_size_of_C_Q_MHz": {"all": {"r²SCAN": 205, "LAK": 204, "HSE06": 217, "semicore r²SCAN": 223}, "the 3 with 5 O": {"r²SCAN": 206, "LAK": 205, "HSE06": 218, "semicore r²SCAN": 228}, "the 4 with 6 O": {"r²SCAN": 205, "LAK": 203, "HSE06": 216, "semicore r²SCAN": 219}}}, "⁷¹Ga": {"columns": "the atom (and its neighbours), its shortest and longest bonds in Å, C_Q in MHz in r²SCAN, LAK, HSE06 and semicore r²SCAN, and η in r²SCAN", "rows": ["7 (4 O) 1.79 1.89 -20.4 -20.4 -21.3 -22.3 0.94", "8 (4 O) 1.81 1.90 -10.3 -10.3 -10.8 -11.5 0.28", "9 (4 O) 1.83 1.93 10.0 10.0 10.6 11.0 0.94", "10 (4 O) 1.82 1.88 -12.2 -12.2 -12.7 -13.3 0.65", "11 (4 O) 1.83 1.88 -15.9 -15.9 -16.7 -17.7 0.29", "12 (4 O) 1.83 1.87 -12.9 -12.8 -13.4 -14.4 0.75", "13 (4 O) 1.83 1.89 -15.9 -15.8 -16.5 -17.6 0.91", "14 (5 O) 1.89 1.97 -13.3 -13.4 -13.7 -14.5 0.73", "15 (4 O) 1.81 1.92 -19.5 -19.5 -20.4 -21.6 0.75", "16 (4 O) 1.85 1.91 14.4 14.4 15.0 15.2 0.81", "17 (4 O) 1.83 1.89 14.1 14.1 14.8 15.0 0.84", "18 (4 O) 1.81 1.91 17.7 17.7 18.6 -19.4 0.99", "19 (4 O) 1.84 1.89 20.8 20.9 21.6 23.1 0.63", "20 (5 O) 1.79 2.27 27.8 28.3 28.9 29.6 0.92", "21 (4 O) 1.83 1.89 11.7 11.8 12.3 13.3 0.56", "22 (5 O) 1.85 2.02 -16.5 -16.7 -17.4 -17.9 0.30", "23 (5 O) 1.83 2.20 27.8 28.2 28.8 29.7 0.42", "24 (4 O) 1.83 1.91 11.1 11.1 11.6 11.9 0.63", "25 (4 O) 1.83 1.91 13.5 13.4 14.0 15.1 0.30", "26 (5 O) 1.85 2.03 15.4 15.3 15.7 17.1 0.32", "27 (5 O) 1.85 2.05 -10.5 -10.6 -10.8 -11.8 0.67"], "mean_size_of_C_Q_MHz": {"all": {"r²SCAN": 15.8, "LAK": 15.9, "HSE06": 16.5, "semicore r²SCAN": 17.3}, "the 15 with 4 O": {"r²SCAN": 14.7, "LAK": 14.7, "HSE06": 15.3, "semicore r²SCAN": 16.2}, "the 6 with 5 O": {"r²SCAN": 18.5, "LAK": 18.7, "HSE06": 19.2, "semicore r²SCAN": 20.1}}}, "⁶⁷Zn": {"columns": "the atom (and its neighbours), its shortest and longest bonds in Å, C_Q in MHz in r²SCAN, LAK, HSE06 and semicore r²SCAN, and η in r²SCAN", "rows": ["28 (4 O) 1.93 2.02 26.3 26.9 26.8 27.4 0.34", "29 (4 O) 1.94 2.03 -21.2 -21.6 -22.1 -23.1 0.55", "30 (4 O) 1.93 2.01 13.1 13.6 13.5 13.8 0.27", "31 (5 O) 1.95 2.36 -30.5 -31.1 -31.7 -31.4 0.44", "32 (4 O) 1.92 2.04 21.6 22.1 21.9 22.1 0.56", "33 (4 O) 1.92 2.05 27.9 28.4 28.3 29.1 0.22", "34 (5 O) 2.01 2.36 16.5 16.9 16.8 16.9 0.28", "35 (4 O) 1.92 2.06 14.4 14.9 14.9 14.8 0.91", "36 (5 O) 1.98 2.19 9.7 10.0 9.9 9.3 0.55", "37 (4 O) 1.90 2.05 17.8 18.0 18.1 18.2 0.95", "38 (4 O) 1.90 2.04 -19.0 -19.3 -19.9 -19.0 0.15", "39 (4 O) 1.92 1.99 -18.4 -18.6 -19.3 -18.7 0.66", "40 (4 O) 1.93 2.09 13.6 14.0 14.2 13.8 0.15", "41 (4 O) 1.93 2.00 19.9 20.3 20.4 20.0 0.35", "42 (4 O) 1.94 2.04 -17.9 -18.1 -18.7 19.1 0.96", "43 (5 O) 1.94 2.28 -20.1 -20.5 -20.7 -21.1 0.70", "44 (5 O) 1.97 2.14 6.0 6.2 6.1 6.6 0.78", "45 (4 O) 2.00 2.11 25.0 25.6 25.3 26.7 0.68", "46 (4 O) 1.96 2.02 5.8 5.9 6.1 6.2 0.35", "47 (4 O) 1.88 2.00 -18.8 -18.9 -19.6 -18.3 0.70", "48 (4 O) 1.92 2.02 23.7 24.1 23.9 24.7 0.28", "49 (5 O) 2.01 2.19 12.8 13.2 12.9 14.1 0.81", "50 (5 O) 1.96 2.33 11.7 12.0 11.8 12.3 0.32", "51 (4 O) 1.92 2.08 22.2 22.5 22.6 21.7 0.40", "52 (5 O) 1.98 2.35 32.4 33.1 32.4 34.7 0.10", "53 (4 O) 1.94 2.02 18.3 18.7 18.6 18.4 0.39", "54 (4 O) 1.88 2.04 -20.7 -20.9 -21.4 -21.5 0.70", "55 (3 O) 1.85 1.89 60.7 61.7 61.1 62.5 0.06", "56 (4 O) 1.93 2.02 -9.9 -10.1 -10.2 -11.0 0.90", "57 (4 O) 2.00 2.19 19.3 19.6 19.3 20.5 0.51", "58 (4 O) 1.87 2.29 36.1 36.8 37.0 36.5 0.62", "59 (4 O) 1.94 2.09 16.6 17.0 17.0 17.3 0.36", "60 (4 O) 1.89 2.06 24.9 25.5 25.6 25.2 0.52", "61 (4 O) 1.90 2.15 26.5 27.1 27.2 27.1 0.53", "62 (4 O) 1.95 2.16 22.5 23.1 23.1 23.1 0.45", "63 (4 O) 1.90 2.08 -22.7 -23.0 -23.7 -23.3 0.83", "64 (4 O) 1.95 2.02 19.6 19.9 19.9 20.3 0.63", "65 (4 O) 1.95 1.98 10.8 11.0 11.0 11.5 0.84", "66 (4 O) 1.93 2.19 24.8 25.3 25.1 26.0 0.25", "67 (5 O) 1.97 2.40 12.2 12.7 12.4 12.4 0.36", "68 (4 O) 1.92 2.16 31.7 32.4 32.2 33.2 0.20", "69 (4 O) 1.93 2.05 -16.2 -16.4 -16.8 -17.3 0.69"], "mean_size_of_C_Q_MHz": {"all": {"r²SCAN": 20.5, "LAK": 20.9, "HSE06": 20.9, "semicore r²SCAN": 21.2}, "the 32 with 4 O": {"r²SCAN": 20.2, "LAK": 20.6, "HSE06": 20.7, "semicore r²SCAN": 20.9}, "the 9 with 5 O": {"r²SCAN": 16.9, "LAK": 17.3, "HSE06": 17.2, "semicore r²SCAN": 17.7}}}, "¹⁷O": {"columns": "the atom (and its neighbours), its shortest and longest bonds in Å, C_Q in MHz in r²SCAN, LAK, HSE06 and semicore r²SCAN, and η in r²SCAN", "rows": ["70 (GaZn3) 1.85 2.08 -3.45 -3.28 -3.60 -3.46 0.35", "71 (Zn4) 1.96 2.04 -2.27 -2.18 -2.31 -2.26 0.39", "72 (InGaZn2) 1.94 2.27 -2.56 -2.39 -2.70 -2.54 0.72", "73 (GaZn2) 1.85 1.96 4.78 4.52 4.92 4.78 0.68", "74 (Zn4) 1.87 2.03 -2.36 -2.28 -2.41 -2.36 0.22", "75 (GaZn3) 1.88 2.00 -2.92 -2.82 -3.01 -2.92 0.37", "76 (Ga2Zn) 1.85 2.02 5.14 4.90 5.28 5.15 0.51", "77 (Ga2Zn2) 1.86 2.16 4.33 4.13 4.46 4.34 0.54", "78 (InGaZn2) 1.96 2.13 2.19 2.00 2.29 2.19 0.60", "79 (InZn3) 1.92 2.24 -2.19 -2.11 -2.26 -2.17 0.11", "80 (Ga3Zn) 1.86 2.29 2.78 2.62 2.91 2.79 0.42", "81 (InGaZn) 1.84 2.12 5.27 5.00 5.37 5.25 0.12", "82 (InGaZn2) 1.97 2.16 4.17 3.93 4.34 4.16 0.44", "83 (GaZn2) 1.83 1.96 -4.07 -3.93 -4.22 -4.10 0.82", "84 (GaZn3) 1.90 2.09 2.61 2.50 2.68 2.60 0.99", "85 (GaZn3) 1.87 2.06 1.82 -1.65 1.92 1.84 0.97", "86 (InGaZn) 1.84 2.12 4.95 4.64 5.14 4.95 0.41", "87 (Ga2Zn2) 1.90 2.26 2.57 2.43 2.71 2.59 0.60", "88 (Ga2Zn) 1.83 1.95 5.12 4.72 5.32 5.12 0.85", "89 (InGaZn2) 1.88 2.18 2.29 2.27 2.35 2.29 0.49", "90 (InZn3) 1.92 2.11 -2.88 -2.65 -3.08 -2.87 0.51", "91 (InGaZn2) 1.85 2.28 -2.96 -2.82 -3.12 -2.95 0.98", "92 (GaZn2) 1.83 1.98 4.91 4.64 5.10 4.92 0.91", "93 (InGaZn2) 1.88 2.14 -3.12 -3.06 -3.18 -3.12 0.21", "94 (Ga2Zn) 1.85 1.96 4.54 4.30 4.65 4.55 0.53", "95 (Ga2Zn) 1.85 2.00 4.44 4.17 4.61 4.45 0.65", "96 (InGaZn) 1.83 2.06 3.38 3.16 3.54 3.39 0.02", "97 (InZn3) 1.92 2.13 -1.84 -1.72 -1.96 -1.84 0.72", "98 (InGa2) 1.83 2.25 4.83 4.45 5.06 4.83 0.44", "99 (InGa2Zn) 1.92 2.21 -2.19 -2.10 -2.27 -2.20 0.78", "100 (GaZn3) 1.94 2.22 3.21 3.11 3.27 3.22 0.63", "101 (Zn4) 1.95 2.02 -0.95 -0.93 -0.96 -0.93 0.31", "102 (Zn4) 1.92 2.10 -1.64 -1.55 -1.69 -1.63 0.80", "103 (InGaZn2) 1.83 2.33 3.28 3.08 3.40 3.27 0.56", "104 (GaZn3) 1.86 2.04 -1.17 -1.14 -1.27 -1.19 0.48", "105 (Zn4) 1.97 2.07 -2.98 -2.90 -3.05 -2.96 0.21", "106 (GaZn3) 1.83 2.40 3.22 2.97 3.35 3.23 0.37", "107 (Ga2Zn) 1.83 2.36 6.25 5.81 6.44 6.26 0.50", "108 (InGaZn) 1.89 2.07 3.90 3.61 4.11 3.89 0.56", "109 (GaZn3) 1.85 2.16 3.11 2.96 3.21 3.10 0.59", "110 (InGaZn) 1.81 2.13 -3.84 -3.63 -4.00 -3.83 0.98", "111 (In2Zn2) 2.03 2.20 -3.13 -2.93 -3.36 -3.11 0.26", "112 (Ga2Zn) 1.86 1.90 4.83 4.55 4.96 4.83 0.35", "113 (InZn3) 1.98 2.14 -3.56 -3.40 -3.73 -3.53 0.40", "114 (Zn4) 1.95 2.09 1.77 1.76 1.72 1.76 0.63", "115 (Ga2Zn) 1.85 1.93 4.39 4.05 4.55 4.40 0.41", "116 (InGaZn2) 1.83 2.53 4.81 4.44 5.06 4.82 0.57", "117 (Ga2Zn2) 1.91 2.19 3.64 3.54 3.74 3.64 0.52", "118 (GaZn2) 1.79 1.93 5.27 4.88 5.47 5.27 0.84", "119 (GaZn3) 1.91 2.07 -1.94 -1.85 -2.04 -1.94 0.46", "120 (InGaZn2) 1.91 2.24 -3.99 -3.86 -4.19 -4.01 0.64", "121 (InZn2) 1.87 2.22 1.85 1.77 1.98 1.85 0.72", "122 (InGa2Zn) 1.90 2.18 -1.93 -1.88 -2.01 -1.92 0.57", "123 (GaZn3) 1.84 2.35 -2.63 -2.51 -2.77 -2.65 0.96", "124 (Ga2Zn) 1.85 2.02 3.22 3.05 3.35 3.22 0.98", "125 (Ga2Zn) 1.85 1.94 -3.80 -3.64 -3.90 -3.80 0.85", "126 (In2Ga) 1.84 2.16 2.90 2.66 3.02 2.91 0.68", "127 (GaZn3) 1.88 2.11 -1.85 -1.74 -1.95 -1.86 0.34", "128 (GaZn3) 1.88 2.09 2.86 2.69 2.95 2.85 0.42", "129 (Zn4) 1.94 2.00 1.60 1.51 1.66 1.60 0.84", "130 (InZn3) 1.94 2.12 -1.81 -1.73 -1.77 -1.78 0.23", "131 (Ga2Zn) 1.82 2.10 6.15 5.79 6.35 6.17 0.19", "132 (InGaZn2) 1.92 2.23 3.10 2.99 3.22 3.09 0.50", "133 (InZn3) 1.92 2.21 1.87 1.80 1.94 1.86 0.82", "134 (GaZn2) 1.81 1.94 5.42 5.10 5.59 5.42 0.22", "135 (InGaZn2) 1.90 2.28 -2.02 -1.89 -2.07 -2.03 0.68", "136 (InZn4) 1.96 2.60 1.35 1.39 1.36 1.34 0.67", "137 (GaZn3) 1.81 2.36 4.15 3.89 4.29 4.15 0.45", "138 (Ga3) 1.86 2.00 3.71 3.54 3.82 3.72 0.83", "139 (InGa2Zn) 1.90 2.24 1.92 1.74 2.08 1.93 0.46", "140 (Ga2Zn) 1.84 2.16 4.43 4.19 4.63 4.44 0.93", "141 (GaZn2) 1.87 2.01 -5.32 -5.15 -5.42 -5.32 0.88", "142 (Ga2Zn) 1.83 1.88 5.38 4.94 5.61 5.39 0.67", "143 (In2Zn2) 1.97 2.35 3.70 3.44 3.92 3.70 0.27", "144 (InZn3) 1.89 2.23 -1.16 -1.08 -1.18 -1.14 0.82", "145 (Ga2Zn) 1.85 2.13 4.72 4.50 4.84 4.73 0.61", "146 (InZn3) 1.95 2.16 2.07 1.97 2.16 2.07 0.73", "147 (Zn4) 1.92 2.01 1.16 1.12 1.15 1.14 0.27", "148 (Ga2Zn) 1.83 1.93 4.74 4.43 4.92 4.75 0.62", "149 (GaZn3) 1.92 2.08 2.51 2.41 2.56 2.50 0.29", "150 (InGa2) 1.83 2.10 5.11 4.73 5.34 5.11 0.54", "151 (In2Zn2) 1.98 2.33 3.94 3.61 4.14 3.92 0.80", "152 (Ga2Zn) 1.84 2.01 5.43 5.15 5.61 5.43 0.76", "153 (GaZn2) 1.79 1.96 4.97 4.65 5.19 4.98 0.56"], "mean_size_of_C_Q_MHz": {"all": {"r²SCAN": 3.36, "LAK": 3.18, "HSE06": 3.49, "semicore r²SCAN": 3.36}, "the 32 with 3 metals": {"r²SCAN": 4.6, "LAK": 4.32, "HSE06": 4.76, "semicore r²SCAN": 4.6}, "the 51 with 4 metals": {"r²SCAN": 2.63, "LAK": 2.5, "HSE06": 2.73, "semicore r²SCAN": 2.63}}}, "run_times": ["r²SCAN ground state, with core levels and field gradients, in VASP (154 atoms): 549 s on 16 vCPUs (AMD EPYC).", "LAK ground state, with core levels and field gradients, in VASP (154 atoms): 423 s on 16 vCPUs (AMD EPYC).", "HSE06 ground state, with core levels and field gradients, in VASP (154 atoms): 2,607 s on 16 vCPUs (AMD EPYC).", "semicore r²SCAN ground state, with core levels and field gradients, in VASP (154 atoms): 1,606 s on 16 vCPUs (AMD EPYC)."]}